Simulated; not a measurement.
{"formula": "AlTe", "space_group": "P6_3/mmc", "property": "refractive index and optical absorption", "method": {"name": "r²SCAN+rVV10 by independent particles, moved to HSE06's gap, without excitons, local fields, phonons or spin–orbit coupling", "program": "dft", "known_error": "In our tests on 54 crystals with direct gaps over 1.2 eV, it missed the refractive index measured below the gap by 3% on average, while Abbe numbers were about a quarter too high, and absorption near the edge was often only half the measured."}, "notes": ["Local fields would lower the index and the absorption most for light polarised perpendicular to its layers. In our tests on four layered semiconductors, that index less the one within the layers was 0.2 to 0.6 too high, so a large birefringence may be half the real one, and a small one many times too small or of the wrong sign. If p, d or f levels of Te form a band edge, spin–orbit coupling mixes them, which can shrink the spread between polarisations.", "The onsets share the error of HSE06's gap. In our tests on 150 semiconductors to which it gave 1 to 4 eV, HSE06 missed the measured gap by 0.3 eV on average, and was up to about 1 eV too narrow in ionic ones.", "The remaining notes are on the crystal's structure and ground state.", "Without spin–orbit coupling, a narrow gap in r²SCAN+rVV10 of a compound of Sb, Te, Hg or Tl can be too wide as well as too narrow."], "caution": "Some of these results are doubtful; see the notes after them.", "values": {"refractive_index_at_long_wavelengths": 2.74, "electronic_permittivity": 7.51, "refractive_index_at_589_nm": 3.03, "refractive_index_at_589_nm_by_polarisation": {"across c": 3.1, "along c": 2.89}, "birefringence_at_long_wavelengths": 0.175, "birefringence_at_589_nm": 0.2, "abbe_number": null, "onset_of_direct_absorption_at_1_per_μm_eV": 2.76, "onset_above_band_gap_eV": 1.29, "onset_of_direct_absorption_at_10_per_μm_eV": 3.12, "direct_absorption_at_589_nm_per_μm": 0, "efficiency_of_an_ideal_solar_cell_0.5_μm_thick_by_direct_absorption_percent": 4.6}, "structure": {"cell": {"a": 4.08, "c": 17.404}, "sites": [["Al", "4f", "1/3", "2/3", 0.1764], ["Te", "4f", "1/3", "2/3", 0.6035]], "relaxed_in": "r²SCAN+rVV10", "starting_structure": "a calculated one, made by putting other elements into a structure from the Materials Project or the Crystallography Open Database and relaxing it with the learned potential PET-OMat"}, "ground_state": {"method": "r²SCAN+rVV10", "program": "dft", "energy_above_hull_meV_per_atom": 2, "magnetic_order": "none"}, "notes_on_the_results": {"notes": ["Every transition is moved up by 0.23 eV, which makes the least direct gap 2.46 eV, as in HSE06. The band gap in HSE06 is 1.47 eV, and without phonons nothing is absorbed between the two.", "The transition across r²SCAN+rVV10's least direct gap, at Γ, is allowed: its Kane energy 2|p|²/m is 2.42 eV, as a mean over polarisations (0.00 across c and 7.3 along c).", "Some polarisation reaches 1 per μm at 2.55 eV, and at 2.77 eV all of them do, a spread of 0.22 eV. By axis, it is first reached at 2.77 eV across c and 2.55 eV along c.", "Up to 9 eV, the mean ε₂, smoothed, has a peak of 20 at 4.8 eV.", "The mean index rises by 0.2989 from 656 to 486 nm, for an Abbe number of 6.8, which doesn't count, since the crystal absorbs at or near those wavelengths.", "Sunlight (AM1.5G) offers 30.1 mA/cm² above the band gap of 1.47 eV, of which a film 500 nm thick on a mirror, with no reflection at its front, absorbs 4.4 by direct transitions. With only the radiative loss of a perfect absorber with that gap, a film's efficiency would be 4.6%. With so indirect a gap a real film also absorbs with a phonon's help, as silicon does, and could be far more efficient.", "Spin–orbit coupling, which is left out, narrows the least direct gap by 0.08 eV, and may move the onsets by as much."]}, "run_times": {"this_property": ["HSE06 single point with band energies (8 atoms, 98 k-points, bands at 5 k-points): 23 s on 16 vCPUs (AMD EPYC).", "r²SCAN+rVV10 single point with independent-particle optics, 2 runs (8 atoms, 98 k-points): 14 s (1 k-point for the optics, 16 empty bands) and 2.0 min (45 empty bands) on 4 vCPUs (AMD EPYC).", "Together these used 15 vCPU-minutes."]}}